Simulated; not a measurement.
{"formula": "Rb2MgBrCl3", "space_group": "Immm", "property": "Bader charges", "method": {"name": "r²SCAN+rVV10, with Bader's analysis of the density", "program": "our DFT code", "known_error": "In our tests on over 100 crystals, our DFT code's and VASP's mean charges of an element differed by 0.01 e in the median, and by about 0.3 e at most, in perchlorates, where our DFT code's match a calculation with all the electrons."}, "notes": ["A Bader charge is not an oxidation state: in a salt it's usually smaller, and in an alloy it also counts how the atoms share the space.", "Our own script averages the atoms' charges, and gives any maximum of the density on a bond between two like atoms of a non-metal or metalloid to those atoms.", "The remaining notes are on the crystal's structure and ground state.", "The gap of a halide in r²SCAN+rVV10 is typically 25 to 35% too narrow, by our tests."], "values": {"mean_charges_e": {"Rb": 0.87, "Mg": 1.74, "Br": -0.85, "Cl": -0.88}, "mean_basin_volumes_Å3": {"Rb": 28.7, "Mg": 5.5, "Br": 34.1, "Cl": 35.2}}, "structure": {"cell": {"a": 4.965, "b": 5.226, "c": 16.144}, "sites": [["Rb", "4i", 0, 0, 0.3546], ["Mg", "2a", 0, 0, 0], ["Br", "2d", 0.5, 0, 0.5], ["Cl", "2b", 0, 0.5, 0.5], ["Cl", "4i", 0, 0, 0.1553]], "relaxed_in": "r²SCAN+rVV10", "starting_structure": "a calculated one from the Alexandria database"}, "ground_state": {"method": "r²SCAN+rVV10", "program": "our DFT code", "energy_above_hull_meV_per_atom": 40, "magnetic_order": "none"}, "notes_on_the_results": {"notes": ["The basins leave out 3% of the cell, where the density is under 0.001 electrons per bohr³."]}, "run_times": {"this_property": ["Our DFT code, r²SCAN+rVV10 single point with Bader charges (7 atoms, 200 k-points): 35 s on 4 vCPUs (Intel Xeon)."]}}